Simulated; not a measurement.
{"formula": "UMn4Al8", "space_group": "I4/mmm", "property": "electric field gradients and quadrupole couplings", "method": {"name": "r²SCAN", "program": "dft", "known_error": "In our tests on 74 crystals, none a known magnet or with a U, 83 quadrupole couplings lay typically 10% from the measured ones, but small ones can be far off, and in four salts with nearly degenerate d orbitals Fe's Mössbauer splittings were mostly 1.6 to 3 times too large."}, "notes": ["The gradients are for atoms at rest. Vzz is the tensor's principal value of largest size. A coupling is the size of eQVzz/h, for the isotope's tabulated quadrupole moment Q (Stone, IAEA, INDC(NDS)-0833, 2021). A site's number counts its element's sites in the structure's order.", "Spin–orbit coupling is left out, which can move the gradients at and beside U. In our tests it moved some heavy elements' by next to nothing, and Bi's in Bi₂Se₃ by over half.", "The gradients are those of the magnetic state, whose order, uneven filling of the orbitals or slight distortion can give a site a gradient or an asymmetry that the structure's symmetry forbids. Where it makes a site's atoms differ, the largest is given. An NQR line leaves out the hyperfine field of that order, which would split it.", "The remaining notes are on the crystal's structure and ground state.", "A partly filled 5f shell has several states in r²SCAN, and a calculation can end in one that is up to 0.1 eV per atom above the lowest, with another gap and another ranking of the magnetic orders. In our tests, r²SCAN's volumes for metals with moments on uranium ran from 4% too small to 7% too large.", "DFT can miss strong correlation in the 5f bands of uranium, so the real states at the Fermi level may be quite different.", "r²SCAN can give a metal moments that are too large, or that the real one lacks, and can choose the wrong order."], "caution": "Some of these results are doubtful; see the notes after them.", "values": {"sites": {"U": {"Vzz_1e21_V_per_m2": null}, "Mn": {"Vzz_1e21_V_per_m2": -5.85, "asymmetry": 0.32, "isotope": "55Mn", "quadrupole_coupling_size_MHz": 46.6, "highest_NQR_line_MHz": 13.7}, "Al1": {"Vzz_1e21_V_per_m2": -2.04, "asymmetry": 0.95, "Vzz_axis": "at right angles to c", "isotope": "27Al", "quadrupole_coupling_size_MHz": 7.23, "highest_NQR_line_MHz": 1.93}, "Al2": {"Vzz_1e21_V_per_m2": 2.91, "asymmetry": 0.7, "Vzz_axis": "at right angles to c", "isotope": "27Al", "quadrupole_coupling_size_MHz": 10.3, "highest_NQR_line_MHz": 2.87}}}, "structure": {"cell": {"a": 8.833, "c": 5.192}, "sites": [["U", "2a", 0, 0, 0], ["Mn", "8f", 0.25, 0.25, 0.25], ["Al", "8i", 0.3432, 0, 0], ["Al", "8j", 0.2753, 0.5, 0]], "relaxed_in": "r²SCAN", "starting_structure": "a measured one from the Crystallography Open Database"}, "ground_state": {"method": "r²SCAN", "program": "dft", "energy_above_hull_meV_per_atom": 0, "magnetic_order": "ferrimagnetic"}, "notes_on_the_results": {"notes": ["In 10²¹ V/m², Vzz comes out as +28.3 (asymmetry 0.00) at U. That isn't given as a value, since the f shell may be partly filled, and this calculation can't be relied on for which of its orbitals are filled.", "By Löwdin's projections, Al1's p orbital along the axis of Vzz holds 0.86 electrons, and the two across it 0.71 each on average; Al2's p orbital along the axis of Vzz holds 0.67 electrons, and the two across it 0.84 each on average. These counts move charge from anions to cations, so they compare only between sites with like neighbours, and to about 0.03 electron. In our tests an imbalance of under 0.2 electron followed the gradient poorly.", "At Mn, a coarser mesh of k-points may change the gradient by up to a quarter, or by 0.04 × 10²¹ V/m² where it is small.", "Where the asymmetry is near 1, Vzz's sign and axis say little.", "The remaining notes are on the crystal's structure and ground state.", "The ground state's moments on uranium are the spins alone, without the orbital moments that spin–orbit coupling brings. The real moments on uranium, and their order, may be quite different, and in many such metals they vanish."]}, "run_times": {"this_property": ["r²SCAN single point with electric field gradients, 2 runs (13 atoms, spin-polarised): 32 s (500 k-points) and 34 s (1,215 k-points) on 16 vCPUs (AMD EPYC).", "r²SCAN single point (13 atoms, 500 k-points, spin-polarised): 24 s on 16 vCPUs (AMD EPYC).", "Together these used 24 vCPU-minutes."]}}